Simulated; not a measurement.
{"formula": "Mg3Au4In", "space_group": "P4/mmm", "property": "Bader charges", "method": {"name": "r²SCAN, with Bader's analysis of the density", "program": "our DFT code", "known_error": "In our tests on over 100 crystals, our DFT code's and VASP's mean charges of an element differed by 0.01 e in the median, and by about 0.3 e at most, in perchlorates, where our DFT code's match a calculation with all the electrons."}, "notes": ["A Bader charge is not an oxidation state: in a salt it's usually smaller, and in an alloy it also counts how the atoms share the space.", "Our own script averages the atoms' charges, and gives any maximum of the density on a bond between two like atoms of a non-metal or metalloid to those atoms.", "Electrons between the atoms, as in an electride, count as an atom's unless the density has a maximum there.", "The values leave out spin–orbit coupling."], "structure": {"cell": {"a": 4.657, "c": 6.664}, "sites": [["Mg", "1a", 0, 0, 0], ["Mg", "1b", 0, 0, 0.5], ["Mg", "1c", 0.5, 0.5, 0], ["Au", "4i", 0, 0.5, 0.2393], ["In", "1d", 0.5, 0.5, 0.5]], "relaxed_in": "r²SCAN", "starting_structure": "a calculated one from the Alexandria database"}, "values": {"mean_charges_e": {"Mg": 1.63, "Au": -1.37, "In": 0.6}, "mean_basin_volumes_Å3": {"Mg": 5.7, "Au": 27.4, "In": 17.6}}, "ground_state": {"method": "r²SCAN", "program": "our DFT code", "energy_above_hull_meV_per_atom": 15, "magnetic_order": "none"}, "run_times": {"this_property": ["Our DFT code, r²SCAN single point with Bader charges (8 atoms, 640 k-points): 22 s on 4 vCPUs (AMD EPYC)."]}}